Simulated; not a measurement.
{"material": "amorphous Al₇₃Si₂₇ oxide", "family": "amorphous high-κ oxides", "design": {"base": "Al", "second": "Si", "second_percent": 27, "third": null, "third_percent": 0, "fourth": null, "fourth_percent": 0, "nitrogen": 0}, "nominal_atomic_percent": {"Al": 27.7, "O": 62.05, "Si": 10.25}, "method": "One cell of this glass, which learned potentials quenched from the melt and DFT then relaxed. One cell's values scatter about the glass's. Springs kept the hot anions from pairing. So fast a quench leaves more disorder than a real glass has, and the composition may really crystallise or unmix. VASP then calculated the cells in r²SCAN+rVV10 at one k-point, without spin. A cell counts as relaxed if no force is over 0.15 eV/Å. A learned potential proposes how the ions follow a strain or a field, and directions in which it slides are pinned. That can leave one cell's modulus a fifth too high. The moduli are Voigt's averages, an upper bound. Neighbours are counted within 1.32 times the cation's usual distance to its three nearest anions, and their means are over the cations. The mean bond length averages each kind of bond's median. The formation energy is from the elements' crystals and molecules, whose runs had their own cutoff and k-meshes, with no correction. The electrons' responses are plain r²SCAN's. The spectrum is of independent electrons on a finer mesh, with the empty bands raised by HSE06's shift. Tauc's line is fitted where α is 30,000 to 200,000 per cm, and no gap is given where it ends well below the cells' lowest transitions. The index is at 633 nm, from ε∞ in a finite field, with that spectrum's dispersion.", "check_against_measurements": {"summary": "Against measurements on dense films and bulk glasses of oxides and oxynitrides, this method's mean error, and its root-mean-square error in a change, were: density 1% low and 5% (45 cases); Young's modulus 18% low and 21% (29 cases); index 1% high and 3% (34 cases); dielectric constant κ 3% low and 37% (76 cases); Tauc gap 13% low and 23% (31 cases, and 1 with no value). Over amorphous materials of all sorts, they were 1% high and 2% for 50 bond lengths, and 1% high and 13% for 53 coordination numbers. No formation energy or thermal conductivity was compared.", "properties": {"density": {"bar": "met", "least_change_taken_as_resolved": "12%"}, "Young's modulus": {"bar": "missed, with an error in a change of 21% (23% among films), against a bar of 11% and 64% for predicting no change", "least_change_taken_as_resolved": "26%"}, "refractive index": {"bar": "missed, with an error in a change of 4.1% among films, against a bar of 3.5% and 19% for predicting no change", "least_change_taken_as_resolved": "7%"}, "dielectric constant κ": {"bar": "missed, with an error in a change of 37% (45% among films), against a bar of 15% and 90% for predicting no change", "least_change_taken_as_resolved": "57%"}, "Tauc gap": {"bar": "missed, with an error in a change of 23%, against a bar of 9% and 39% for predicting no change", "least_change_taken_as_resolved": "26%"}, "mean bond length": {"bar": "missed, with an error in a change of 2.7% among films, against a bar of 2% and 22% for predicting no change", "least_change_taken_as_resolved": "4%"}, "mean coordination number": {"bar": "missed, with an error in a change of 13% (15% among films), against a bar of 10% and 69% for predicting no change", "least_change_taken_as_resolved": "17%"}}}, "atoms_in_the_cell": {"Al": 28, "O": 62, "Si": 10}, "density_g_per_cm3": 2.909, "youngs_modulus_gpa": 119.985, "mean_coordination": 4.421, "mean_bond_length_angstrom": 1.775, "formation_energy_ev_per_atom": -3.106, "static_dielectric_constant": 7.2, "refractive_index": 1.622, "tauc_gap_ev": 5.775, "bulk_modulus_gpa": 76.614, "shear_modulus_gpa": 48.421, "electronic_dielectric_constant": 2.595, "hse06_gap_between_levels_at_gamma_ev": 5.454, "failures": [], "structure_from_the_learned_potential": {"cubic_cell_side_angstrom": 10.524, "positions_angstrom": {"Al": [[2.65, 2.783, 9.816], [5.532, 8.094, 4.811], [4.175, 9.945, 3.197], [7.909, 8.182, 7.064], [9.864, 2.724, 8.92], [1.12, 0.423, 9.079], [3.374, 9.135, 8.552], [9.541, 5.999, 6.158], [4.564, 0.443, 0.333], [0.21, 3.186, 3.075], [9.178, 2.019, 0.891], [4.226, 4.34, 8.183], [6.819, 0.767, 7.513], [6.751, 0.109, 2.85], [7.8, 3.231, 3.616], [0.667, 8.531, 7.2], [4.526, 5.296, 10.445], [8.03, 4.283, 0.922], [4.721, 4.802, 5.573], [9.208, 2.021, 5.927], [2.151, 7.999, 4.761], [7.387, 3.955, 7.003], [1.11, 0.29, 2.099], [7.998, 7.594, 3.791], [8.927, 7.05, 0.394], [6.085, 1.904, 5.202], [3.626, 1.355, 7.165], [8.991, 9.97, 9.241]], "O": [[7.922, 9.145, 2.882], [7.34, 8.187, 5.408], [10.329, 7.002, 9.921], [3.178, 4.856, 6.666], [5.683, 1.006, 9.614], [3.035, 4.465, 10.069], [9.293, 6.489, 4.445], [2.684, 0.158, 8.124], [4.53, 6.158, 8.777], [1.026, 0.478, 3.834], [4.61, 5.224, 3.902], [9.283, 7.096, 2.161], [0.455, 5.024, 6.204], [1.861, 7.144, 6.297], [6.999, 2.468, 8.218], [1.108, 7.351, 3.574], [3.826, 9.346, 10.265], [9.661, 7.684, 6.92], [1.519, 5.725, 8.494], [1.882, 3.09, 3.827], [9.429, 3.584, 10.339], [7.76, 9.827, 7.994], [1.864, 8.188, 8.576], [5.395, 3.907, 9.668], [5.595, 4.35, 7.073], [6.926, 4.593, 2.63], [8.877, 3.278, 2.172], [4.972, 5.95, 1.398], [2.193, 7.395, 0.374], [7.049, 3.477, 5.279], [10.431, 9.547, 2.009], [1.385, 10.101, 0.088], [6.826, 7.369, 8.139], [9.176, 3.07, 7.349], [4.416, 2.921, 5.09], [2.539, 1.348, 5.739], [0.28, 4.935, 2.75], [5.726, 9.815, 4.146], [0.008, 0.973, 6.304], [3.758, 8.455, 4.284], [1.416, 9.391, 5.792], [9.481, 2.829, 4.406], [8.111, 5.492, 6.85], [2.66, 9.582, 2.114], [5.26, 0.964, 6.65], [8.619, 8.907, 0.176], [7.768, 5.835, 0.246], [7.186, 2.729, 0.45], [1.069, 2.202, 9.114], [9.358, 1.088, 9.747], [6.325, 7.058, 3.425], [0.338, 1.856, 1.704], [5.136, 6.7, 6.063], [5.333, 10.341, 1.764], [3.67, 1.067, 3.444], [4.621, 8.591, 7.584], [3.535, 2.703, 8.224], [6.73, 1.736, 3.535], [3.284, 1.589, 0.358], [8.238, 0.586, 1.609], [10.503, 9.784, 8.33], [7.658, 1.124, 5.996]], "Si": [[3.109, 2.244, 4.336], [10.417, 6.396, 3.165], [2.461, 8.989, 0.631], [1.163, 0.441, 5.379], [1.33, 6.93, 9.559], [5.682, 5.647, 2.804], [5.335, 7.121, 7.665], [1.763, 5.614, 6.874], [6.279, 2.541, 9.683], [8.916, 9.632, 1.677]]}}, "structure_relaxed_by_dft": {"cubic_cell_side_angstrom": 10.501, "positions_angstrom": {"Al": [[2.635, 2.782, 9.807], [5.521, 8.09, 4.82], [4.172, 9.92, 3.192], [7.898, 8.15, 7.064], [9.842, 2.727, 8.901], [1.124, 0.419, 9.057], [3.373, 9.109, 8.516], [9.52, 5.974, 6.139], [4.564, 0.425, 0.324], [0.199, 3.18, 3.053], [9.147, 2.013, 0.886], [4.213, 4.333, 8.168], [6.799, 0.763, 7.516], [6.74, 0.112, 2.846], [7.784, 3.232, 3.608], [0.669, 8.506, 7.186], [4.504, 5.303, 10.426], [8.011, 4.278, 0.926], [4.721, 4.785, 5.563], [9.188, 2.022, 5.918], [2.143, 7.99, 4.752], [7.371, 3.953, 6.996], [1.113, 0.29, 2.082], [7.974, 7.583, 3.798], [8.894, 7.039, 0.375], [6.074, 1.892, 5.195], [3.611, 1.359, 7.149], [8.973, 9.949, 9.223]], "O": [[7.904, 9.127, 2.89], [7.325, 8.177, 5.412], [10.302, 6.988, 9.888], [3.176, 4.836, 6.646], [5.681, 0.995, 9.578], [3.018, 4.462, 10.057], [9.264, 6.466, 4.429], [2.676, 0.156, 8.102], [4.504, 6.151, 8.757], [1.032, 0.463, 3.817], [4.596, 5.196, 3.891], [9.256, 7.088, 2.142], [0.453, 4.992, 6.157], [1.854, 7.118, 6.274], [6.99, 2.474, 8.206], [1.1, 7.346, 3.564], [3.823, 9.313, 10.231], [9.645, 7.659, 6.899], [1.499, 5.693, 8.46], [1.871, 3.086, 3.804], [9.394, 3.586, 10.315], [7.744, 9.799, 7.977], [1.872, 8.157, 8.552], [5.38, 3.91, 9.659], [5.586, 4.343, 7.069], [6.918, 4.592, 2.621], [8.864, 3.269, 2.169], [4.963, 5.974, 1.394], [2.193, 7.358, 0.375], [7.033, 3.483, 5.267], [10.414, 9.524, 2.002], [1.388, 10.08, 0.094], [6.813, 7.353, 8.151], [9.161, 3.077, 7.331], [4.411, 2.91, 5.088], [2.528, 1.353, 5.723], [0.278, 4.928, 2.721], [5.718, 9.811, 4.153], [10.497, 0.959, 6.289], [3.755, 8.438, 4.281], [1.429, 9.371, 5.791], [9.463, 2.824, 4.396], [8.093, 5.495, 6.859], [2.667, 9.558, 2.11], [5.245, 0.965, 6.648], [8.592, 8.886, 0.172], [7.73, 5.825, 0.243], [7.168, 2.716, 0.463], [1.064, 2.197, 9.097], [9.327, 1.093, 9.725], [6.306, 7.047, 3.435], [0.337, 1.853, 1.694], [5.136, 6.677, 6.045], [5.33, 10.303, 1.756], [3.673, 1.07, 3.428], [4.625, 8.581, 7.543], [3.521, 2.701, 8.215], [6.724, 1.739, 3.527], [3.286, 1.576, 0.35], [8.218, 0.581, 1.607], [10.485, 9.755, 8.322], [7.638, 1.132, 5.996]], "Si": [[3.101, 2.245, 4.32], [10.389, 6.386, 3.149], [2.459, 8.956, 0.628], [1.158, 0.438, 5.365], [1.33, 6.897, 9.532], [5.666, 5.644, 2.799], [5.329, 7.102, 7.649], [1.756, 5.585, 6.841], [6.263, 2.543, 9.668], [8.897, 9.6, 1.678]]}}, "run_times": ["melt and quench on the learned potential PET-MAD-S 1.6 (with VASP's single points, to correct its pressure), 6 runs (100 to 103 atoms): 4,038 to 7,303 s each on 4 vCPUs (AMD EPYC, Intel Xeon).", "r²SCAN+rVV10 relaxation in VASP, 6 runs (100 to 103 atoms): 165 to 391 s each on 16 vCPUs (AMD EPYC, Intel Xeon).", "r²SCAN response to a field in VASP, 4 runs (100 to 103 atoms): 762 to 1,053 s each on 16 vCPUs (AMD EPYC).", "r²SCAN response to a field in VASP (again, by damped steps, as the Born charges had missed their sum rule) (100 atoms): 676 s on 16 vCPUs (Intel Xeon).", "r²SCAN+rVV10 force constants in VASP, 4 runs (100 to 103 atoms): 346 to 678 s each on 16 vCPUs (AMD EPYC, Intel Xeon).", "r²SCAN+rVV10 elastic constants in VASP, 6 runs (100 to 103 atoms): 517 to 899 s each on 16 vCPUs (AMD EPYC, Intel Xeon).", "HSE06 levels in VASP, 4 runs (100 to 103 atoms): 101 to 207 s each on 16 vCPUs (AMD EPYC, Intel Xeon).", "r²SCAN optical spectrum in VASP, 4 runs (100 to 103 atoms): 263 to 502 s each on 16 vCPUs (AMD EPYC, Intel Xeon)."]}